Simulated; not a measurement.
{"property": "capture of carriers at a defect's level", "host": "diamond", "formula": "C", "space_group": "Fd-3m", "defect": "Pt on a site of C", "symbol": "Pt_C", "level": "(0/-1)", "method": "Every value is calculated by DFT, and not measured, in our plane-wave PAW DFT code. Each is under its method's name: the screened hybrid HSE06; DD-r²SCAN, which is r²SCAN with a share of 1/ε∞ = 0.173 of unscreened exact exchange; the middle-range hybrid HISS; or plain r²SCAN, whose gap is too narrow. The cell has 216 sites, on r²SCAN's lattice, with a shifted 2×2×2 k-mesh and smooth cutoffs centred on 390 eV (HSE06 and HISS) and 570 eV (DD-r²SCAN and r²SCAN). Each charge's start came from a search of many sites, shapes and spins in r²SCAN and HSE06. HSE06 relaxed those starts. To find two states that a downhill path joins, one charge's structure is then given the other charge and relaxed. Each method relaxed both states at those spins, and followed each along the line through the minima, with closed shells kept unpolarised. Lower electronic states were searched for at both minima's structures, and not at the other points. The points take a looser SCF tolerance than the default, which moved a test's energy by under 0.2 meV. Where the carrier leaves its orbital on the defect, the difference of the two curves is extended as a straight line. Levels have Kumagai and Oba's correction (Phys. Rev. B 89, 195205), and count from that method's own band edges. Cross-sections follow Alkauskas, Yan and Van de Walle (Phys. Rev. B 90, 075202), on each method's anharmonic curves. All take HSE06's electron–phonon coupling with the bands within 26 meV of the edge, uncorrected for the cell's charge, and a point charge's Sommerfeld factor at HSE06's harmonic mean mass. That analysis is by our own code. There is no spin–orbit coupling, dispersion term, vibrational entropy or narrowing of the gap by vibrations.", "lab_check": {"result": "This kind missed most of the marks that were set before it was compared with measurements. Only its levels passed. The figures are HSE06's, mostly for Si, Ge and GaN, and no gate oxide or silicon nitride was checked.", "levels": "Passed in HSE06 and DD-r²SCAN, and missed in the other two. 55 of 57 were found, and missed by 0.13 eV on average (10% of the gap), and by up to 0.67. DD-r²SCAN's missed by 0.13, HISS's by 0.18 and r²SCAN's by 0.28. Differences within a host missed by 0.14 eV, which is 90% of their mean size, though those over 0.2 eV had the right sign in 93% of pairs. The only three in oxides (Ga₂O₃ and ZnO) were all about 0.4 eV too shallow (34 to 71% of their depth). HSE06's gaps of GaN and AlN are 8% too narrow, and the other hybrids' 5 to 16% too wide. Oxides' gaps may be further off.", "relaxation_energies": "Missed. 20 were too large by 0.17 eV on average (53% of the measured mean), as an offset and not a factor, and the other hybrids' were larger still. In GaN about 0.07 eV of that comes from how the measured ones are defined. Changes within a host were good to 28%, and those over 0.1 eV had the right sign in 96% of pairs. Ten phonon energies were 37% too low, largely as they leave out the ions beyond the cell.", "light": "Missed. All 16 energies were too low, by 0.45 eV on average (17%; DD-r²SCAN's missed by 12% and HISS's by 11%) and by up to 1.3 in ZnO, though changes over 0.2 eV within a host all had the right sign. Ten widths in GaN were within 11% on average, but their order was unreliable.", "cross_sections": "Missed badly. 30 of 44 got a value. The 16 that release under three times their relaxation energy were off by a median factor of 10, and by up to 10⁵. The other 14 were off by a median factor of about 6,000, and by up to 10¹⁰ or more, nearly all too low, as were all 7 at attractive centres.", "barriers": "Missed. The cross-sections' own had a value for only 11, which missed by 0.02 eV on average, or as much as their size. Of the 16 classical barriers on the curves, 8 were under 0.1 eV, and the rest were 0.12 to 2.3 eV. So a high barrier or a small cross-section here doesn't show that the real capture is slow."}, "known_error": "A random sample, of 69 levels of 25 defects, was repeated in HSE06 in a cell about twice as large, at one k-point. In gaps over 2 eV the levels moved by 0.3% of the gap on average, the relaxation energies by 1.5% of their mean and the barriers by 5% of theirs. In narrower gaps those were 1.3%, 7% and 27%, the last mostly in a few cases. Cross-sections typically moved under twofold, but at worst by over 10⁵ (in Ge). By the later, fuller set of those repeats, about one in nine distances between the minima, and one in seven Huang–Rhys factors, moved by 10% or more. Searching 26 crossings in all coordinates changed their barriers by about 20% of their mean, and lowered 5 by over 0.1 eV. In a small cell, VASP's HSE06 repeated 172 sums of the two relaxation energies to 0.3% of their mean in the wider gaps, and to 0.5% in the narrower. In one more it ended in another electronic state, and was 55% higher. A barrier that rests on an extended curve is rough. Searching 47 defects again, with three times the random moves, found a state that was over 0.1 eV lower at 5 of their 154 stable charges (3%), all in oxides.", "definitions": "Q is the mass-weighted distance along the straight line from the higher charge's minimum (x = 0) to the lower's (x = 1). A charge's relaxation energy is its energy at the other's structure above its own minimum. Its phonon energy is from the cell's curvature along Q about that minimum, and its Huang–Rhys factor counts the phonons in its relaxation. A barrier on the curves is the least classical energy at which the two states meet, with the carrier at its band's edge. Tunnelling or a crossing off the line can make a real activation energy far lower, and a repulsive centre's field adds to it. Marcus's is (released − λ)²/4λ, for the mean relaxation energy λ, where the two are within twofold. A capture is inverted if it releases more than the final charge's relaxation energy. Light's energies are vertical ones, between the level and that band's edge. They're given where they lie in the gap and both charges keep the carrier on the defect, and don't show that it glows. A width is at half height, for a Gaussian. It takes one vibration along the line for all those in the cell, and so is narrower than they would give wherever soft and stiff ones both take part. A cross-section is for direct capture by many phonons alone, into one final structure, and is the coefficient over √(3kT/m), with the density-of-states mass. It leaves out capture through excited or hydrogen-like states, other vibrations, Auger capture and light, so a real one can be far larger. The carrier is taken to be in its band, though many oxides trap holes by themselves. A host's atom between the sites, with an empty site beside it, has sometimes just swung aside by about 1 Å, with its bonds whole. A small v is a vacancy.", "notes_with_values_in_HSE06_unless_they_name_another_method": ["Some of these results are doubtful; see the notes after them."], "band_gap_eV": {"HSE06": 5.29, "DD-r²SCAN": 5.59, "HISS": 6.02, "r²SCAN": 4.36}, "level_above_valence_band_eV": {"HSE06": 3.95, "DD-r²SCAN": 4.1, "HISS": 4.37, "r²SCAN": 3.45}, "distance_between_the_minima_u½Å": {"HSE06": 0.95, "DD-r²SCAN": 0.92, "HISS": 0.91, "r²SCAN": 0.92}, "longest_move_of_an_atom_Å": {"HSE06": 0.07, "DD-r²SCAN": 0.08, "HISS": 0.07, "r²SCAN": 0.07}, "states": [{"charge": 0, "net_spin_μB": 0, "structure_in_HSE06": "One Pt lies on a 4-fold site of C, with 8 C at 1.84 to 2.44 Å.", "relaxation_energy_eV": {"HSE06": 0.16, "DD-r²SCAN": 0.17, "HISS": 0.17, "r²SCAN": 0.15}, "phonon_energy_meV": {"HSE06": 39, "DD-r²SCAN": 42, "HISS": 41, "r²SCAN": 38}, "Huang_Rhys_factor": {"HSE06": 4.1, "DD-r²SCAN": 4.2, "HISS": 4.1, "r²SCAN": 3.9}}, {"charge": -1, "net_spin_μB": 1, "structure_in_HSE06": "One Pt lies on a 4-fold site of C, with 8 C at 1.85 to 2.47 Å.", "relaxation_energy_eV": {"HSE06": 0.14, "DD-r²SCAN": 0.15, "HISS": 0.15, "r²SCAN": 0.13}, "phonon_energy_meV": {"HSE06": 37, "DD-r²SCAN": 39, "HISS": 39, "r²SCAN": 36}, "Huang_Rhys_factor": {"HSE06": 3.9, "DD-r²SCAN": 3.8, "HISS": 3.9, "r²SCAN": 3.6}}], "electron_capture": {"reaction": "Pt_C(0) + e⁻ → Pt_C(-1)", "centre": "neutral", "energy_released_eV": {"HSE06": 1.35, "DD-r²SCAN": 1.49, "HISS": 1.65, "r²SCAN": 0.91}, "barrier_rests_on_an_extended_curve_in": "HSE06, DD-r²SCAN, HISS and r²SCAN", "barrier_on_the_curves_eV": {"HSE06": "over 2.5", "DD-r²SCAN": "over 2.5", "HISS": "over 2.5"}, "Marcus's_barrier_eV": {"HSE06": 2.36, "DD-r²SCAN": "over 2.5", "HISS": "over 2.5", "r²SCAN": 1.07}, "emitted_light_eV": {"HSE06": 1.2, "DD-r²SCAN": 1.34, "HISS": 1.49, "r²SCAN": 0.78}, "its_width_at_0_K_eV": {"HSE06": 0.17, "DD-r²SCAN": 0.16, "HISS": 0.18, "r²SCAN": 0.16}, "absorbed_light_that_frees_the_carrier_eV": {"HSE06": 1.5, "DD-r²SCAN": 1.66, "HISS": 1.82, "r²SCAN": 1.06}, "doubts_on_the_cross_section": "In HSE06 the capture releases over three times its relaxation energy, where one vibration gives far too little, and other routes usually take over.", "direct_multiphonon_cross_section_at_300_K_cm²": {"HSE06": "under 1e-24", "DD-r²SCAN": "under 1e-24", "HISS": "under 1e-24", "r²SCAN": "under 1e-24"}, "in_HSE06": {"coupling_eV_per_u½Å": 0.015, "coupling_taken_at": "Pt_C(-1)", "Sommerfeld_factor_at_300_K": 1.0}}, "hole_capture": {"reaction": "Pt_C(-1) + h⁺ → Pt_C(0)", "centre": "attractive", "energy_released_eV": {"HSE06": 3.95, "DD-r²SCAN": 4.1, "HISS": 4.37, "r²SCAN": 3.45}, "barrier_rests_on_an_extended_curve_in": "HSE06, DD-r²SCAN, HISS and r²SCAN", "barrier_on_the_curves_eV": {"HSE06": "over 0.5", "DD-r²SCAN": "over 0.5", "HISS": "over 0.5", "r²SCAN": "over 2.5"}, "Marcus's_barrier_eV": {"HSE06": "over 2.5", "DD-r²SCAN": "over 2.5", "HISS": "over 2.5", "r²SCAN": "over 2.5"}, "emitted_light_eV": {"HSE06": 3.79, "DD-r²SCAN": 3.92, "HISS": 4.2, "r²SCAN": 3.3}, "its_width_at_0_K_eV": {"HSE06": 0.19, "DD-r²SCAN": 0.2, "HISS": 0.2, "r²SCAN": 0.18}, "absorbed_light_that_frees_the_carrier_eV": {"HSE06": 4.09, "DD-r²SCAN": 4.24, "HISS": 4.52, "r²SCAN": 3.58}, "doubts_on_the_cross_section": "An attractive centre often captures much faster through its hydrogen-like states.", "direct_multiphonon_cross_section_at_300_K_cm²": {"r²SCAN": "under 1e-24"}, "in_HSE06": {"coupling_eV_per_u½Å": 0.011, "coupling_taken_at": "Pt_C(0)", "Sommerfeld_factor_at_300_K": 16.0}}, "agreement_between_methods": {"the_level_lies": {"in the gap's upper half": "HSE06, DD-r²SCAN, HISS and r²SCAN"}, "the_electron's_capture_is": {"inverted": "HSE06, DD-r²SCAN, HISS and r²SCAN"}, "the_hole's_capture_is": {"inverted": "HSE06, DD-r²SCAN, HISS and r²SCAN"}, "range_of_λ_among_the_hybrids_as_percent_of_its_mean": 7}, "atoms_in_HSE06": {"orbital_that_takes_the_carrier": "By Löwdin's projections at x = 0.5 and one k-point, which can make like atoms differ, it has 29% on Pt1 (mostly d), 22% on C4 (mostly p) and 21% on C3 (mostly p), and 3% on the half of the atoms that is furthest from the defect.", "bonds_and_near_distances_that_change_most_Å_from_0_to_-1": ["C5–Pt1 2.439 → 2.471", "C8–Pt1 2.440 → 2.471", "C10–C4 1.519 → 1.488", "C6–Pt1 2.440 → 2.471", "C9–C3 1.519 → 1.488", "C7–Pt1 2.440 → 2.471"], "columns": "atom | place at x = 0, in Å from the defect's middle | move to x = 1, in Å | moments at x = 0 and 1, in μB", "nearest_atoms": ["Pt1 | 0.00 0.00 0.00 | 0.00 -0.06 0.00 | 0.00 0.33", "C1 | -1.17 0.80 -1.17 | 0.02 0.01 0.01 | 0.00 0.01", "C2 | 1.17 0.80 1.17 | -0.02 0.01 -0.01 | 0.00 0.01", "C3 | 1.00 -1.23 -1.00 | 0.05 0.00 -0.05 | 0.00 0.12", "C4 | -1.00 -1.23 1.00 | -0.05 0.00 0.05 | 0.00 0.12", "C5 | -0.04 1.59 -1.85 | 0.00 0.00 0.01 | 0.00 0.01", "C6 | 0.04 1.59 1.85 | 0.00 0.00 -0.01 | 0.00 0.01", "C7 | -1.85 1.59 -0.04 | 0.01 0.00 0.00 | 0.00 0.01", "C8 | 1.85 1.59 0.04 | -0.01 0.00 0.00 | 0.00 0.01", "C9 | 1.81 -0.23 -1.81 | 0.02 0.00 -0.02 | 0.00 0.02", "C10 | -1.81 -0.23 1.81 | -0.02 0.00 0.02 | 0.00 0.02"]}, "curves_in_HSE06": {"columns": "x | Q in u½Å | the cell's energy in eV above its own minimum, of Pt_C(0) | of Pt_C(-1). Brackets mark a point that the curve leaves out, as one charge's electrons are changing their state there or before it, and a dash one that wasn't obtained.", "points": ["-4.00 | -3.78 | 2.597 | –", "-2.94 | -2.78 | 1.401 | –", "-1.93 | -1.82 | 0.602 | (1.104)", "-0.94 | -0.89 | 0.141 | 0.538", "0.00 | 0.00 | 0.000 | 0.143", "0.25 | 0.24 | 0.010 | 0.081", "0.50 | 0.47 | 0.040 | 0.036", "0.75 | 0.71 | 0.089 | 0.009", "1.00 | 0.95 | 0.158 | 0.000", "1.99 | 1.88 | (0.615) | 0.141", "3.03 | 2.87 | (1.077) | 0.547", "4.34 | 4.10 | – | (0.986)", "6.74 | 6.37 | – | (3.529)"]}, "host_crystal": {"primitive_cell_Å": ["0.0000 1.7799 -1.7799", "-1.7799 -1.7799 0.0000", "0.0000 1.7799 1.7799"], "supercell_matrix": [[-3, 0, 3], [-3, 0, -3], [-3, -6, -3]], "nearest_image_Å": 10.7, "means_over_directions_in_r²SCAN": {"optical_permittivity": 5.78, "static_permittivity": 5.78}, "masses_of_one_band_and_valley_in_HSE06": {"electron": {"density_of_states": 0.48, "harmonic_mean": 0.37}, "hole": {"density_of_states": 0.61, "harmonic_mean": 0.33}}}, "notes_on_the_results": {"notes_with_values_in_HSE06_unless_they_name_another_method": ["In the search for starts Pt_C(0) had another spin within 0.1 eV, so its spin is undecided.", "This Pt_C(-1) lies 0.18 eV above the lowest that was found at that charge, which has a net spin of 3 μB against this one's 1. The level between the two charges' lowest states is at 3.77 eV from the valence band's edge.", "One carrier changes the net spin by only 1 μB, so no single capture joins the two charges' lowest states."]}, "run_times": ["HSE06 relaxation and search for lower electronic states in our DFT code, 4 runs (216 atoms): 22 to 40 s each on one H100.", "HSE06 in our DFT code: both charges' relaxations, the points of both curves, and the searches for lower electronic states (216 atoms): 206 s on one H100.", "HSE06 relaxation of the perfect supercell, and band edges in the primitive cell, in our DFT code (216 atoms): 9 s on one H200.", "HSE06 electron–phonon couplings with the band edges in our DFT code (216 atoms): 141 s on one H100.", "DD-r²SCAN in our DFT code: both charges' relaxations, the points of both curves, and the searches for lower electronic states (216 atoms): 469 s on one H100.", "DD-r²SCAN relaxation of the perfect supercell, and band edges in the primitive cell, in our DFT code (216 atoms): 15 s on one H100.", "HISS in our DFT code: both charges' relaxations, the points of both curves, and the searches for lower electronic states (216 atoms): 274 s on one H100.", "HISS relaxation of the perfect supercell, and band edges in the primitive cell, in our DFT code (216 atoms): 27 s on one H200.", "r²SCAN in our DFT code: both charges' relaxations, the points of both curves, and the searches for lower electronic states (216 atoms): 1,617 s on 32 vCPUs (AMD EPYC 9755).", "r²SCAN relaxation of the perfect supercell, and band edges in the primitive cell, in our DFT code (216 atoms): 71 s on 32 vCPUs (Intel Xeon)."]}